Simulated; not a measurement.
{"formula": "Ca3Zr2SnN6", "space_group": "C2/m", "property": "lattice thermal conductivity", "of": {"temperature_K": 300}, "method": {"name": "the phonons' Boltzmann equation with three-phonon, four-phonon and isotope scattering, and wave-like tunnelling between branches, on forces from r²SCAN", "program": "The DFT code, phono3py 4.13 and FourPhonon 1.3, with our own scripts for the force constants", "known_error": "In our test of r²SCAN near 300 K on 44 crystals that are bonded in three dimensions, it lay typically 13% above single crystals' measured values and 50% above polycrystals', and one in ten was off by a factor of 2."}, "notes": ["The crystal is taken as perfectly ordered, and any mixing of its elements on one kind of site, as in a solid solution, would usually lower the conductivity, and greatly if their masses differ widely.", "The conductivity is a mean over directions, for the perfect lattice as it is at 0 K, whether or not that survives to this temperature.", "The force constants were fitted to the forces in 118 randomly displaced supercells, with Born charges found by perturbation theory with r²SCAN.", "The strongest bonds set the cubic forces' share, which says little of a loosely held atom.", "The carriers' medians are weighted by the heat that each mode carries, and that of the free path needn't be the product of the other two. These medians follow whichever modes still carry the heat, so more scattering can raise them.", "Branches are counted from the lowest at each wavevector.", "The phonons' mesh has 810 wavevectors, and a listed mode's share of the heat is that of all its equivalent wavevectors together. The modes nearest Γ also stand for the longer waves that the mesh misses, so their shares, and those of the lowest frequencies, depend on the mesh.", "Tunnelling between branches is in the conductivity, and is left out of the shares of the heat and of the medians.", "Wavevectors q are in the reciprocal axes of the conventional cell.", "The values leave out spin–orbit coupling.", "The remaining notes are on the crystal's structure and ground state.", "The gap in r²SCAN is typically 20 to 30% too narrow, by our tests."], "structure": {"cell": {"a": 5.729, "b": 9.921, "c": 5.914, "beta": 108.83}, "sites": [["Ca", "2a", 0, 0, 0], ["Ca", "4g", 0, 0.3338, 0], ["Zr", "4h", 0, 0.1669, 0.5], ["Sn", "2d", 0, 0.5, 0.5], ["N", "4i", 0.235, 0, 0.7184], ["N", "8j", 0.2413, 0.3311, 0.7174]], "relaxed_in": "r²SCAN", "starting_structure": "a calculated one from the Alexandria database"}, "values": {"conductivity_W_per_m_K": 8.1, "conductivity_by_axis_W_per_m_K": {"a": 9.0, "b": 8.3, "c": 7.4}, "principal_conductivities_W_per_m_K": [7.0, 8.3, 9.0], "isotopically_pure_conductivity_W_per_m_K": 8.2, "conductivity_in_100_nm_grains_W_per_m_K": 5.1, "conductivity_by_axis_within_one_100_nm_grain_W_per_m_K": {"a": 5.9, "b": 5.6, "c": 4.1}, "frequency_below_which_heat_is_carried_in_100_nm_grains_cm-1": {"50%": 116, "90%": 298}, "percent_of_heat_by_the_lowest_three_branches_in_100_nm_grains": 52, "lattice_thermal_diffusivity_mm2_per_s": 3.2, "isochoric_heat_capacity_MJ_per_m3_K": 2.51, "heat_carriers": {"median_free_path_nm": 49, "median_speed_km_per_s": 4.1, "median_lifetime_ps": 11, "percent_of_heat_capacity_that_carries_half_the_heat": 0.52}, "frequency_below_which_heat_is_carried_cm-1": {"50%": 79, "90%": 243}, "percent_of_heat_by_frequency_cm-1": {"0 to 50": 20, "50 to 100": 40, "100 to 150": 13, "150 to 200": 8, "200 to 250": 10, "250 to 300": 3, "300 to 350": 3, "over 350": 3}, "percent_of_heat_by_branch": {"1": 11, "2": 32, "3": 26, "4": 1, "5": 2, "6": 1, "7 to 36": 26}, "modes_that_carry_the_most_heat": [{"branch": 3, "at": "q = (0, 0, 1/9)", "equivalent_wavevectors": 2, "frequency_cm-1": 52, "speed_km_per_s": 7.7, "lifetime_ps": 61, "percent_of_heat": 5.3}, {"branch": 3, "at": "q = (1/9, 0, 0)", "equivalent_wavevectors": 2, "frequency_cm-1": 54, "speed_km_per_s": 7.7, "lifetime_ps": 44, "percent_of_heat": 4.0}, {"branch": 2, "at": "q = (1/9, 0, −1/9)", "equivalent_wavevectors": 2, "frequency_cm-1": 38, "speed_km_per_s": 4.7, "lifetime_ps": 120, "percent_of_heat": 4.0}, {"branch": 2, "at": "q = (0, 1/5, 1/9)", "equivalent_wavevectors": 4, "frequency_cm-1": 46, "speed_km_per_s": 4.7, "lifetime_ps": 52, "percent_of_heat": 3.0}, {"branch": 3, "at": "q = (0, 1/5, 0)", "equivalent_wavevectors": 2, "frequency_cm-1": 53, "speed_km_per_s": 7.8, "lifetime_ps": 29, "percent_of_heat": 2.8}, {"branch": 2, "at": "q = (0, 1/5, 0)", "equivalent_wavevectors": 2, "frequency_cm-1": 32, "speed_km_per_s": 4.5, "lifetime_ps": 78, "percent_of_heat": 2.6}, {"branch": 2, "at": "q = (1/9, 1/5, 0)", "equivalent_wavevectors": 4, "frequency_cm-1": 44, "speed_km_per_s": 4.3, "lifetime_ps": 48, "percent_of_heat": 2.4}, {"branch": 1, "at": "q = (1/9, 0, −1/9)", "equivalent_wavevectors": 2, "frequency_cm-1": 36, "speed_km_per_s": 4.3, "lifetime_ps": 78, "percent_of_heat": 2.3}], "heat_capacity_weighted_anharmonic_linewidth_percent_of_frequency": 2.6, "cubic_forces_at_classical_thermal_displacements_percent_of_harmonic": 13, "four_phonon_percent_of_heat_carrying_phonons_scattering": 7, "tunnelling_percent_of_conductivity": 7}, "ground_state": {"method": "r²SCAN", "program": "dft", "energy_above_hull_meV_per_atom": 48, "magnetic_order": "none"}, "notes_on_the_results": {"notes": ["The direction of the lowest principal value lies 8° from the normal to a and b.", "The conductivity would be 7% higher without four-phonon scattering, and unchanged in the relaxation-time approximation.", "Our own correction for the longest sound waves, which phono3py's mesh samples poorly, gives 15% of the conductivity.", "The grains' walls are taken to scatter every phonon. The conductivity in grains includes 0.56 W/(m K) of tunnelling, which was calculated again with the walls' scattering added to the modes' widths. The values by axis within one grain include tunnelling.", "Tunnelling isn't calculated again for the mean values without four-phonon scattering and with one isotope of each element, but is held at 0.55 W/(m K).", "By the fitted force constants, the lowest optical mode at Γ is 124 cm⁻¹, with 62% of its kinetic energy on Sn and 30% on Zr; and the lowest mode of the waves that double the cell, at q = (0, 0, 1/2), is 81 cm⁻¹, moving the atoms mostly along b, with 59% of its kinetic energy on Zr and 37% on Sn. A mode can be low because its atoms are heavy, so these shares needn't show which atom is held most loosely.", "A separate calculation of its harmonic spectrum, by frozen waves, found no imaginary mode at its own wavevectors."]}, "run_times": {"this_property": ["Drawing of randomly displaced supercells: 2 s on 4 vCPUs (AMD EPYC).", "r²SCAN single point, 104 runs: from 7 s (36 atoms, 18 k-points) to 25 s (60 atoms, 12 k-points) on 16 vCPUs, summing to 21 min.", "r²SCAN single point, 18 runs: from 20 s (36 atoms, 9 k-points) to 28 s (48 atoms, 2×2×2 k-mesh) on 4 vCPUs (Intel Xeon), summing to 7.4 min.", "r²SCAN DFPT permittivity and Born charges with their ground state (12 atoms, 100 k-points, further k-points of its own for the field's response): 32 s on 16 vCPUs (Intel Xeon).", "phono3py and FourPhonon, phonon Boltzmann transport with three-phonon scattering and randomly sampled four-phonon processes, after a fit of force constants to given forces (12 atoms, 810 three-phonon q-points): 6.7 min on 16 vCPUs (AMD EPYC).", "Together these used 8.1 vCPU-hours."]}}